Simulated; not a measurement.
{"formula": "MgIr5Al4", "space_group": "P4/mmm", "property": "plasma frequency and Fermi velocity", "method": {"name": "r²SCAN", "program": "The DFT code and BoltzTraP2 26.3.1", "known_error": "In our tests on 28 metals, its plasma frequencies missed the measured ones by 13% in the median and were mostly too high, most of all in the magnets Fe and FeSn, at 1.7 and 2.6 times the measured."}, "notes": ["BoltzTraP2 interpolated the bands from 387 irreducible k-points. The sums over the Fermi surface are at 300 K, without spin–orbit coupling. The plasma frequency is Drude's, unscreened. All electrons are taken to have one mean free path λ, which isn't calculated. Correlations that make electrons heavier are left out."], "values": {"plasma_frequency_eV": 5.19, "rms_fermi_velocity_1e5_m_per_s": 10.9, "resistivity_times_mean_free_path_1e-16_ohm_m2": 20.5, "lowest_plasma_frequency_eV": 4.78, "highest_plasma_frequency_eV": 5.38, "resistivity_times_mean_free_path_along_best_axis_1e-16_ohm_m2": 18.8, "resistivity_times_mean_free_path_along_worst_axis_1e-16_ohm_m2": 25.1}, "structure": {"cell": {"a": 3.003, "c": 15.118}, "sites": [["Mg", "1a", 0, 0, 0], ["Ir", "1d", 0.5, 0.5, 0.5], ["Ir", "2h", 0.5, 0.5, 0.1086], ["Ir", "2h", 0.5, 0.5, 0.3035], ["Al", "2g", 0, 0, 0.1994], ["Al", "2g", 0, 0, 0.4]], "relaxed_in": "r²SCAN", "starting_structure": "a calculated one from the Alexandria database"}, "ground_state": {"method": "r²SCAN", "program": "dft", "energy_above_hull_meV_per_atom": 16, "magnetic_order": "none"}, "notes_on_the_results": {"notes": ["The plasma frequency is 5.38 eV in the ab plane and 4.78 along c, with a root mean square of 5.19. On their own k-mesh, these sums have 0.12 states per eV and atom at the Fermi level.", "The resistivity times λ is 18.8 × 10⁻¹⁶ Ω m² in the ab plane and 25.1 along c, with a harmonic mean of 20.5."]}, "run_times": {"this_property": ["r²SCAN single point with band energies (10 atoms, 324 k-points, bands at 70 k-points): 19 s on 4 vCPUs (AMD EPYC).", "r²SCAN single point with band energies, 4 runs (10 atoms, 324 k-points): from 8 s (bands at 156 k-points) to 10 s (bands at 387 k-points) on 16 vCPUs (AMD EPYC), summing to 37 s.", "BoltzTraP2, band interpolation and Boltzmann transport, 3 runs (10 atoms, 10 bands): from 14 s (70 irreducible k-points) to 17 s (387 irreducible k-points) on 4 vCPUs (Intel Xeon), summing to 47 s.", "Together these used 14 vCPU-minutes."]}}